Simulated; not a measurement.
{"formula": "C14H32N6", "space_group": "P-1", "property": "orbital make-up of the electronic states", "method": {"name": "r²SCAN+rVV10, with Löwdin's projections of the states", "program": "our DFT code", "known_error": "In our tests on 61 crystals, our DFT code and VASP agreed within 0.05 eV on a centre and 1 point on a share nine times in ten, but another choice of orbitals often changes a share by 10 to 60% of itself, and typically moves a centre by 0.1 eV, or by 0.3 for an early metal's d and 0.7 for a metal's p."}, "notes": ["Our DFT code projects the states on free atoms' orbitals, made orthogonal by Löwdin's method, and our own script averages over energy, so counts and shares are approximate.", "A shell's centre is the mean energy of the middle 80% of its filled states, over all its element's atoms, and its marks are the means around their 10% and 90% points. Its count includes its share of the bonds, so a formally empty shell has one too.", "Energies are from the valence-band top, and states are counted down to −12 eV. A shell may have gaps between its marks, so its centre is a mean and needn't be a level. Weight in a distant band can pull a mark far out, and the centre too.", "The shares of the highest filled and the lowest empty state are means over any states that are degenerate with them. Those within 0.3 eV can differ, since a flatter band nearby can outweigh that state.", "The remaining notes are on the crystal's structure and ground state.", "In a crystal of molecules, the gap in r²SCAN+rVV10 was typically 35 to 45% narrower than by G₀W₀ in our tests."], "caution": "Some of these results are doubtful; see the notes after them.", "values": {"filled_shells": {"C 2p": {"electrons_per_atom": 2.9, "centre_eV": -5.75, "lower_mark_eV": -8.9, "upper_mark_eV": -3.3}, "H 1s": {"electrons_per_atom": 0.7, "centre_eV": -5.77, "lower_mark_eV": -10.4, "upper_mark_eV": -2.6}, "N 2p": {"electrons_per_atom": 3.7, "centre_eV": -4.32, "lower_mark_eV": -9.6, "upper_mark_eV": -0.4}}, "shares_within_0.3_eV_of_the_valence_band_top_percent": {"N 2p": 66, "H 1s": 14, "C 2p": 13, "the rest": 8}, "shares_within_0.3_eV_of_the_conduction_band_bottom_percent": {"H 1s": 44, "C 2p": 14, "N 2p": 4, "the rest": 38}, "shares_of_the_highest_filled_state_percent": {"N 2p": 66, "C 2p": 15, "H 1s": 12, "the rest": 7}, "shares_of_the_lowest_empty_state_percent": {"H 1s": 45, "C 2p": 11, "N 2p": 4, "the rest": 40}}, "structure": {"cell": {"a": 6.14, "b": 6.347, "c": 10.465, "alpha": 98.66, "beta": 92.85, "gamma": 109.96}, "sites": [["C", "2i", 0.0273, 0.4737, 0.0665], ["C", "2i", 0.0383, 0.8054, 0.3427], ["C", "2i", 0.1775, 0.6599, 0.2898], ["C", "2i", 0.3521, 0.1814, 0.4091], ["C", "2i", 0.4047, 0.0402, 0.8444], ["C", "2i", 0.4364, 0.7105, 0.1192], ["C", "2i", 0.423, 0.7586, 0.6564], ["H", "2i", 0.0246, 0.804, 0.4465], ["H", "2i", 0.0822, 0.3233, 0.0524], ["H", "2i", 0.0958, 0.4829, 0.305], ["H", "2i", 0.1318, 0.5752, 0.8851], ["H", "2i", 0.1403, 0.267, 0.7058], ["H", "2i", 0.1683, 0.0374, 0.2294], ["H", "2i", 0.1767, 0.9093, 0.6806], ["H", "2i", 0.2423, 0.0243, 0.8888], ["H", "2i", 0.2847, 0.6376, 0.5837], ["H", "2i", 0.3523, 0.7289, 0.3421], ["H", "2i", 0.3361, 0.3437, 0.4518], ["H", "2i", 0.3687, 0.0958, 0.4903], ["H", "2i", 0.4307, 0.6612, 0.0141], ["H", "2i", 0.4412, 0.6634, 0.734], ["H", "2i", 0.4875, 0.9395, 0.8918], ["H", "2i", 0.5155, 0.6032, 0.1642], ["N", "2i", 0.1373, 0.0421, 0.3243], ["N", "2i", 0.1994, 0.6685, 0.1514], ["N", "2i", 0.3506, 0.9481, 0.7057]], "relaxed_in": "r²SCAN+rVV10", "starting_structure": "a measured one from the Crystallography Open Database"}, "ground_state": {"method": "r²SCAN+rVV10", "program": "our DFT code", "energy_above_hull_meV_per_atom": 149, "magnetic_order": "none"}, "notes_on_the_results": {"notes": ["What a shell has below the lowest energy that is counted, as in the 2s bands of N, O and F, is left out, so its count can be short. That limit may run through a band here, so the marks and centres of H 1s may depend on it.", "The rest of the states lies in shells that aren't named, such as most elements' outer s, or in no orbital, as between the atoms. At the lowest empty state it is so large that the named shells are a poor description.", "The remaining notes are on the crystal's structure and ground state.", "Its volume ends 6% smaller than in the measured structure from which it began. The calculation leaves out thermal and zero-point expansion."]}, "run_times": {"this_property": ["Our DFT code, r²SCAN+rVV10 single point with density of states (52 atoms, 75 k-points, 600-point k-mesh for the density of states): 70 s on 16 vCPUs (AMD EPYC)."]}}